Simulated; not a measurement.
{"formula": "Au3P11", "space_group": "Cm", "property": "lattice thermal conductivity", "of": {"temperature_K": 600}, "method": {"name": "the phonons' Boltzmann equation with three-phonon, four-phonon and isotope scattering, and wave-like tunnelling between branches, on forces from r²SCAN", "program": "The DFT code, phono3py 4.13 and FourPhonon 1.3, with our own scripts for the force constants", "known_error": "In our tests near 300 K, some in PBEsol, crystals that were too anharmonic for this method or had imaginary modes came out at 0.3 to 4 times the measured value."}, "notes": ["An element's sites are numbered in the order in which the structure lists them.", "Wavevectors q are in the reciprocal axes of the conventional cell.", "The values leave out spin–orbit coupling."], "caution": "Some of these results are doubtful; see the notes after them.", "values": {"conductivity_W_per_m_K": null}, "structure": {"cell": {"a": 12.907, "b": 7.536, "c": 6.506, "beta": 118.89}, "sites": [["Au", "2a", 0, 0, 0], ["Au", "2a", 0.3034, 0, 0.8752], ["Au", "2a", 0.6005, 0, 0.7998], ["P", "2a", 0.0996, 0, 0.7559], ["P", "2a", 0.5121, 0, 0.0583], ["P", "2a", 0.7823, 0, 0.7498], ["P", "4b", 0.0161, 0.2347, 0.5353], ["P", "4b", 0.0747, 0.2513, 0.2644], ["P", "4b", 0.2642, 0.2688, 0.5254], ["P", "4b", 0.3336, 0.3492, 0.292]], "relaxed_in": "r²SCAN", "starting_structure": "a calculated one from the Open Quantum Materials Database"}, "ground_state": {"method": "r²SCAN", "program": "dft", "energy_above_hull_meV_per_atom": 20, "magnetic_order": "none"}, "notes_on_the_results": {"notes": ["The conductivity isn't settled, since at 600 K the calculated widths of its phonons are on average 8.3% of their frequencies, and we trust this perturbation theory only up to 8%. The fitted force constants give no imaginary phonon.", "The solution itself came to 0.47 W/(m K), as a mean over directions. That and the figures below may be far off, and count as no values. In our tests, crystals that were too anharmonic mostly came out at 0.4 to 0.9 times their measured conductivities, but CuI at 4 times. The force constants were fitted to the forces in 142 randomly displaced supercells, with Born charges found by perturbation theory with r²SCAN.", "By direction, the solution came to 0.77 W/(m K) along a, 0.34 along b and 0.38 along c, and its principal values are 0.30, 0.34 and 0.77. The lowest lies 4° from the normal to a and b.", "The heat capacity is 2.01 MJ/(m³ K). In displacements as large as classical thermal motion's, the cubic forces are 25% of the harmonic ones. The strongest bonds set that figure, which says little of a loosely held atom. Over all the modes, most of which carry little heat, the phonons' widths are on average 8.3% of their frequencies. Four-phonon collisions make 24% of the scattering of those that carry the heat.", "Half of the heat is carried by phonons below 147 cm⁻¹, and nine tenths below 270, in a spectrum that reaches 476. Half is carried by free paths of over 1.3 nm, in modes that hold 3.4% of the heat capacity. Half is carried by phonons that are faster than 1.5 km/s, and half by those that live longer than 0.82 ps. These medians follow whichever modes still carry the heat, so more scattering can raise them. Those figures are of the mean over directions. In the worst one, half of the heat is carried by modes that hold 1.1% of the heat capacity, and the carriers' velocities have a median component that way of 0.86 km/s, and their lifetimes a median of 1.2 ps. In the best, those are 1.7%, 1.9 km/s and 0.80 ps.", "By frequency, in steps of 50 cm⁻¹ from zero, the shares of the heat are 21, 8, 24, 29, 6, 3, 1 and 4%, with 4% above 400. By branch, counted from the lowest at each wavevector, the first 6 carry 2, 11, 5, 3, 2 and 2%, and the other 36 together 74%.", "These are the 8 modes with the largest shares of the heat on this mesh of 630 wavevectors, each with its number of equivalent wavevectors, its frequency, speed and lifetime, and their joint share: branch 2 at q = (0, 0, 1/9), ×2, 18 cm⁻¹, 2.5 km/s, 15 ps, 3.1%; branch 2 at q = (1/5, 0, 0), ×2, 15 cm⁻¹, 2.3 km/s, 12 ps, 2.0%; branch 3 at q = (0, 1/7, 0), ×2, 25 cm⁻¹, 2.8 km/s, 3.2 ps, 0.9%; branch 17 at q = (4/5, 1/7, −1/9), ×4, 188 cm⁻¹, 4.3 km/s, 0.96 ps, 0.7%; branch 17 at q = (4/5, 1/7, 0), ×4, 191 cm⁻¹, 4.0 km/s, 1.1 ps, 0.7%; branch 2 at q = (2/5, 0, −1/9), ×2, 23 cm⁻¹, 1.7 km/s, 9.7 ps, 0.7%; branch 3 at q = (1/5, 1/7, −1/9), ×4, 28 cm⁻¹, 2.1 km/s, 2.4 ps, 0.6%; branch 17 at q = (4/5, 1/7, −2/9), ×4, 187 cm⁻¹, 4.4 km/s, 0.77 ps, 0.6%. The modes nearest Γ also stand for the longer waves that the mesh misses, so their shares, and those of the lowest frequencies, depend on the mesh. The four-phonon rates are sampled at random, so the lifetime and share of a mode that is scattered mostly that way can be far off.", "It would be 28% higher without four-phonon scattering, the same with one isotope of each element, and the same by relaxation times, which treat every collision as resisting the flow. Tunnelling between modes gives 45% of it, or 0.21 W/(m K), which is left out of the shares of the heat above. Our own correction for the longest sound waves, which phono3py's mesh samples poorly, gives 3% of the conductivity. In grains of 100 nm, whose walls scatter every phonon, it is 0.46 W/(m K), or 98% as much. That includes 0.21 W/(m K) of tunnelling, which was calculated again with the walls' scattering added to the modes' widths. Of the heat in those grains, tunnelling aside, half is carried below 148 cm⁻¹ and nine tenths below 276, and the lowest three branches carry 16%. With tunnelling, the conductivity within such a grain is 0.76 W/(m K) along a, 0.34 along b and 0.37 along c. Tunnelling isn't calculated again for the mean values without four-phonon scattering and with one isotope of each element, but is held at 0.21 W/(m K).", "By the fitted force constants, the lowest optical mode at Γ is 27 cm⁻¹, with 92% of its kinetic energy on Au (62% on Au2 and 29% on Au3); and the lowest mode of the waves that double the cell, at the zone-boundary point q = (1, 0, 0), is 15 cm⁻¹, with 98% of its kinetic energy on Au (71% on Au2 and 27% on Au3). Under 40 cm⁻¹ the fit can be off by tens of cm⁻¹, and can hide a weak instability. A mode can be low because its atoms are heavy, so these shares needn't show which atom is held most loosely.", "At 600 K its phonons are strongly damped. Heat then also shifts their frequencies, which is left out, and can change the value by a third or more.", "A separate calculation of its harmonic spectrum, by frozen waves, found no imaginary mode at its own wavevectors.", "The remaining notes are on the crystal's structure and ground state.", "The crystal's relaxation moved far from the starting structure.", "At its size, the gap in r²SCAN is typically 20 to 40% too narrow, by our tests, and can be under half the real one."]}, "run_times": {"this_property": ["Drawing of randomly displaced supercells: 2 s on 4 vCPUs (Intel Xeon).", "r²SCAN single point, 146 runs: from 5 s (42 atoms, 9 k-points) to 20 s (70 atoms, 9 k-points) on 16 vCPUs (AMD EPYC), summing to 28 min.", "r²SCAN DFPT permittivity and Born charges with their ground state (14 atoms, 80 k-points, 252-point k-mesh for the density and further k-points of its own for the field's response): 95 s on 16 vCPUs (AMD EPYC).", "phono3py and FourPhonon, phonon Boltzmann transport with three-phonon scattering and randomly sampled four-phonon processes, after a fit of force constants to given forces (14 atoms, 630 three-phonon q-points): 9.4 min on 16 vCPUs (AMD EPYC).", "Together these used 11 vCPU-hours."]}}